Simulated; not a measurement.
{"property": "hyperfine couplings of a paramagnetic defect, as ESR and ENDOR would see them", "host": "hexagonal La₂O₃", "formula": "La2O3", "defect": "F on a site of O next to a vacancy of O", "symbol": "F_O–v_O", "charge": -1, "spin_S": "1", "lies_on": "site 1 of O's 2 kinds (6 La at a mean 2.73 Å in the crystal) and site 2 of O's 2 kinds (4 La at a mean 2.39 Å in the crystal)", "method": "Every coupling is calculated by DFT, and not measured, in the plane-wave PAW program VASP 6.6.1 (a patched build), with the tensors as in Szász, Hornos, Marsman and Gali (Phys. Rev. B 88, 075202). Each is under its method's name: the screened hybrid HSE06; DD-PBE0, an unscreened hybrid with a share of 1/ε∞ = 0.225 of exact exchange (with ε∞ from r²SCAN in our DFT code); the meta-GGA r²SCAN; or the GGA PBEsol. With less exact exchange a trapped carrier tends to spread further. The cell has 120 sites, on r²SCAN's lattice from our DFT code, with the Γ point alone, a cutoff of 400 eV and the PAW files F, La_GW and O. The starting structure and the spin came from an earlier search over sites, shapes and spins, in r²SCAN and HSE06 in our DFT code. HSE06 relaxed it at that spin, aiming at forces under 0.05 eV/Å. Each method was then made self-consistent at that one structure and spin, from HSE06's orbitals. The contact term includes VASP's perturbative term for the core's polarisation at F and O, which VASP finds with a GGA's potential in every method. It leaves out the frozen core's polarisation at La. No quadrupole coupling is given for La, as the field gradient there depends too much on the PAW file or on spin–orbit coupling. No zero-field splitting is given, since this method can't give one for spins on heavier atoms or on separate anions. The calculation is scalar-relativistic, with no spin–orbit coupling, and so has no g shift and no orbital term. It has no vibrations either. Nuclear spins, moments and abundances are from EasySpin's table, after Stone (IAEA INDC(NDS)-0658 and 0650).", "lab_check": "Couplings of a host's own d metal, or of a guest like it, with spin in its d shell are hardly checked, and may be as poor as those of other transition metals. For transition-metal guests' own nuclei, the method missed its check against 28 measured couplings: HSE06's median error in a coupling's size was 39%, with 8 within 30%. DD-PBE0's was 39%, r²SCAN's 51% and PBEsol's 48%. Even the 16 d³ and d⁵ ions of V to Fe, which have little orbital moment, were all too small in size in HSE06, by 30 to 57%. The 5 d⁷ and d⁸ ions of Co, Ni and Cu, whose orbital term is left out, were all too large, by 15 to 216%. For nuclei other than transition-metal guests' own, the method passed its check against 73 measured couplings of 45 centres: HSE06's median error in a coupling's size was 7%, with 65 within 30%. DD-PBE0's was 7%, r²SCAN's 10% and PBEsol's 19%. HSE06's median error in 16 measured quadrupole couplings' sizes was 8%, and 58 of 71 centres had the point group of their source's model. Signs weren't checked, and many of the measured values were read from abstracts or from others' tables. Another 8 measured centres have no finished calculation.", "known_error": "In tests in HSE06 on a few centres, the largest coupling of the atom with the most spin changed by up to 7% in a cell twice as large (5 centres, in SiC, AlN, Si₃N₄ and HfO₂), by up to 3% with a higher cutoff and finer grids (9 centres), and by under 1% when relaxed further (10). In the first two of those tests, weaker couplings changed by up to 11% and 6%. All of those were at the Γ point. For five more centres in smaller cells of InGaZnO₄, In₂O₃ and ZnO, three of them at a mean-value point, the higher cutoff and finer grids changed none by over 4%. In narrower gaps the spin reaches further, and the errors are larger: for Se⁺ in Si, in PBEsol, 512 sites on a mesh changed the nearest Si's coupling by about 20%, and a weaker one by over a factor of two. Each PAW file was tested on a few small radicals or free ions, against all-electron X2C in PySCF in the same functional, with the coupling's operator by our own code. Each isotope below has VASP's error in a for the worst test with s-like spin, and for the worst with pure p or d spin, whose a comes from polarisation alone, where there was such a test. Those errors are percentages of the all-electron HSE06 value, and a positive one lies on the side away from zero. With p or d spin, much of r²SCAN's and PBEsol's difference from HSE06 in a is this error in the core's treatment, so b and the atoms' spins compare the functionals more fairly. The field gradients weren't tested in that way. Quadrupole couplings of B, Zn, Ga, Ge and In may be somewhat off. Searching 61 defects again, with three times the random moves, found a lower state at 7 of their 183 stable charges (4%).", "definitions": "Couplings are for H = S·A·I, with the state's whole spin S, and include the sign of the isotope's magnetic moment. The isotropic part a is the contact term. The axial part b is half of the dipolar principal value of largest size, so an axial tensor has a + 2b along its axis and a − b across it. At g = 2, 28.0 MHz splits a line by 1 mT. Vzz is the electric field gradient's principal value of largest size, and η is |Vxx − Vyy|/|Vzz|. In the methods other than HSE06, b and Vzz are from the principal values whose axes lie nearest to HSE06's. An atom's spin is the net spin, in electrons, of all the space that is nearer to it than to any other atom, so a vacancy's is shared among its neighbours. The parts by angular momentum are those within its PAW sphere, which misses much of a diffuse orbital and can take in some of a neighbour's. Places are in Å from the defect's middle. They and the axes are in the Cartesian frame of the primitive cell below. A small v is a vacancy.", "notes": ["Another state, with S = 2, was relaxed too, and in HSE06 lies 0.18 eV above this one.", "Spin lies in the d shell of La. Except in high-spin d⁵ and octahedral d³, the missing orbital term can change its couplings by up to a factor of three, or even their sign."], "structure_in_HSE06": {"in_words": "One F lies on a 6-fold site of O, with 6 La at 2.67 to 2.95 Å and 5 O at 2.96 to 3.09 Å. A 4-fold site of O is empty, 3.32 Å from the F.", "atoms_as_element_x_y_z_spin": ["F 0.00 -1.23 1.11 0.04", "La 0.00 3.39 -0.55 0.47", "La -2.02 0.16 -0.53 0.16", "La 2.02 0.16 -0.53 0.16", "La 0.00 1.28 -3.56 0.11", "La 0.00 -3.37 -0.49 0.00", "La 2.03 -2.22 2.61 0.00", "La -2.03 -2.22 2.61 0.00", "O -1.97 0.05 -2.93 0.04", "O 1.97 0.06 -2.93 0.04", "La 0.00 1.33 2.53 0.13", "O 0.00 -3.28 3.25 0.00", "O 0.00 3.60 -3.03 0.13", "O 1.94 -2.15 -1.07 0.00", "O -1.94 -2.15 -1.07 0.00", "O 1.92 0.07 3.16 0.00", "O -1.92 0.07 3.16 0.00", "O -2.07 2.41 1.09 0.06", "O 2.07 2.41 1.09 0.06", "O 1.95 -4.41 1.07 0.00", "O -1.95 -4.42 1.07 0.00"]}, "spin_on_all_atoms_by_element": {"HSE06": {"F": 0.04, "La": 1.29, "O": 0.67}, "DD-PBE0": {"F": 0.04, "La": 1.29, "O": 0.67}, "r²SCAN": {"F": 0.03, "La": 1.33, "O": 0.64}, "PBEsol": {"F": 0.02, "La": 1.33, "O": 0.65}}, "isotopes": {"¹⁹F": {"I": "1/2", "γ/2π_MHz/T": 40.078, "natural_abundance_percent": 100.0, "tests_on_radicals": {"with s-like spin": {"all_electron_a_in_HSE06_MHz": 999, "VASP's_error_percent": {"HSE06": -1, "r²SCAN": 7, "PBEsol": 0}}, "with pure p spin": {"all_electron_a_in_HSE06_MHz": 153, "VASP's_error_percent": {"HSE06": 32, "r²SCAN": 205, "PBEsol": 59}}, "VASP's_error_in_b_in_HSE06_percent": 1}}, "¹³⁹La": {"I": "7/2", "γ/2π_MHz/T": 6.061, "Q_barn": 0.2, "natural_abundance_percent": 99.91, "tests_on_radicals": {"with pure d spin": "none", "with s-like spin": {"all_electron_a_in_HSE06_MHz": 2920, "VASP's_error_percent": {"HSE06": -8, "r²SCAN": -11, "PBEsol": -17}}, "VASP's_error_in_b_in_HSE06_percent": -2}}, "¹⁷O": {"I": "5/2", "γ/2π_MHz/T": -5.774, "Q_barn": -0.0256, "natural_abundance_percent": 0.038, "tests_on_radicals": {"with s-like spin": {"all_electron_a_in_HSE06_MHz": -275, "VASP's_error_percent": {"HSE06": 3, "r²SCAN": 15, "PBEsol": 6}}, "with pure p spin": {"all_electron_a_in_HSE06_MHz": -58.8, "VASP's_error_percent": {"HSE06": 5, "r²SCAN": 69, "PBEsol": 19}}, "VASP's_error_in_b_in_HSE06_percent": 2}}}, "about_the_shells": "No symmetry was imposed on the runs. The approximate point group has those of the crystal's operations that keep the nearby atoms within 0.07 Å (0.2 Å in a flexible network, if its bonds match), and the main spins and their couplings within 15%, in HSE06 or on a mesh if one was run. Spins and tensors are averaged over it, since the supercell and its k-point often have less symmetry than the defect. Where they split like nuclei by more than that, the group found is too low. A shell is the nuclei of one element that lie about as far from the defect's middle and whose principal values match within about 5% of the largest, by symmetry or by chance. Its values are their mean, and its place, neighbours and axis are those of one of them. Only the defect's own atoms, those with the most spin and the most strongly coupled are given, and none that lies nearly as close to the defect's image in the next cell. The values are for one frozen structure, whose spin can be gathered on fewer atoms than ESR finds. A real centre that hops or tunnels between like distortions shows their average, and one on another of the host's sites may differ.", "approximate_point_group": "Cs", "shells": [{"nucleus": "¹⁹F", "count": 1, "role": "the defect's own", "place_Å": "0.00 -1.23 1.11", "from_the_nearest_atom_with_the_most_spin_Å": 4.91, "neighbours": "6 La at 2.67 to 2.95 Å and 3 O at 2.96 to 3.06 Å", "spin_on_each_atom": {"HSE06": 0.038, "DD-PBE0": 0.038, "r²SCAN": 0.034, "PBEsol": 0.024}, "spin_in_its_sphere_in_HSE06": {"s": 0.001, "p": 0.004}, "isotropic_a_MHz": {"HSE06": 37.0, "DD-PBE0": 36.1, "r²SCAN": 33.2, "PBEsol": 16.2}, "core's_part_of_a_in_HSE06_MHz": -2.67, "axial_b_MHz": {"HSE06": 5.87, "DD-PBE0": 5.78, "r²SCAN": 6.48, "PBEsol": 3.16}, "principal_values_in_HSE06_MHz": [48.7, 32.2, 30.1], "axis_of_b_in_HSE06": "0.00 0.97 -0.26"}, {"nucleus": "¹³⁹La", "count": 1, "role": "the one with the most spin in HSE06", "place_Å": "0.00 3.39 -0.55", "neighbours": "6 O at 2.41 to 3.04 Å", "spin_on_each_atom": {"HSE06": 0.47, "DD-PBE0": 0.464, "r²SCAN": 0.503, "PBEsol": 0.414}, "spin_in_its_sphere_in_HSE06": {"s": 0.007, "p": 0.019, "d": 0.162, "f": 0.021}, "isotropic_a_MHz": {"HSE06": 149, "DD-PBE0": 144, "r²SCAN": 210, "PBEsol": 123}, "axial_b_MHz": {"HSE06": 6.64, "DD-PBE0": 6.62, "r²SCAN": 8.62, "PBEsol": 5.81}, "principal_values_in_HSE06_MHz": [162, 146, 139], "axis_of_b_in_HSE06": "0.00 0.97 0.25"}, {"nucleus": "¹³⁹La", "count": 1, "place_Å": "0.00 1.33 2.53", "from_the_nearest_atom_with_the_most_spin_Å": 3.71, "neighbours": "6 O at 2.31 to 2.75 Å and 1 F at 2.93 Å", "spin_on_each_atom": {"HSE06": 0.133, "DD-PBE0": 0.131, "r²SCAN": 0.144, "PBEsol": 0.105}, "spin_in_its_sphere_in_HSE06": {"s": 0.004, "p": 0.009, "d": 0.033, "f": 0.013}, "isotropic_a_MHz": {"HSE06": 95.6, "DD-PBE0": 93.4, "r²SCAN": 100, "PBEsol": 64.9}, "axial_b_MHz": {"HSE06": 10.3, "DD-PBE0": 10.4, "r²SCAN": 10.0, "PBEsol": 7.48}, "principal_values_in_HSE06_MHz": [116, 85.7, 84.8], "axis_of_b_in_HSE06": "0.00 0.18 0.98"}, {"nucleus": "¹³⁹La", "count": 2, "place_Å": "2.02 0.16 -0.53", "from_the_nearest_atom_with_the_most_spin_Å": 3.81, "neighbours": "5 O at 2.31 to 2.84 Å and 1 F at 2.95 Å", "spin_on_each_atom": {"HSE06": 0.163, "DD-PBE0": 0.163, "r²SCAN": 0.159, "PBEsol": 0.159}, "spin_in_its_sphere_in_HSE06": {"s": 0.002, "p": 0.007, "d": 0.059, "f": 0.009}, "isotropic_a_MHz": {"HSE06": 17.8, "DD-PBE0": 17.0, "r²SCAN": 29.3, "PBEsol": 16.4}, "axial_b_MHz": {"HSE06": -7.69, "DD-PBE0": -7.8, "r²SCAN": -7.89, "PBEsol": -6.54}, "principal_values_in_HSE06_MHz": [30.8, 20.2, 2.41], "axis_of_b_in_HSE06": "0.70 0.31 0.65"}, {"nucleus": "¹³⁹La", "count": 1, "place_Å": "0.00 1.28 -3.56", "from_the_nearest_atom_with_the_most_spin_Å": 3.68, "neighbours": "6 O at 2.38 to 2.85 Å", "spin_on_each_atom": {"HSE06": 0.105, "DD-PBE0": 0.107, "r²SCAN": 0.093, "PBEsol": 0.146}, "spin_in_its_sphere_in_HSE06": {"p": 0.004, "d": 0.041, "f": 0.008}, "isotropic_a_MHz": {"HSE06": -8.16, "DD-PBE0": -7.68, "r²SCAN": -5.47, "PBEsol": 29.4}, "axial_b_MHz": {"HSE06": 3.48, "DD-PBE0": 3.62, "r²SCAN": 3.53, "PBEsol": 3.74}, "principal_values_in_HSE06_MHz": [-13.0, -10.3, -1.19], "axis_of_b_in_HSE06": "0.00 0.71 0.70"}, {"nucleus": "¹³⁹La", "count": 2, "place_Å": "1.94 -2.18 -3.55", "from_the_nearest_atom_with_the_most_spin_Å": 6.62, "neighbours": "7 O at 2.32 to 2.75 Å", "spin_on_each_atom": {"HSE06": 0.004, "DD-PBE0": 0.004, "r²SCAN": 0.005, "PBEsol": 0.007}, "spin_in_its_sphere_in_HSE06": {"d": 0.003, "f": 0.001}, "isotropic_a_MHz": {"HSE06": 8.21, "DD-PBE0": 8.29, "r²SCAN": 8.52, "PBEsol": 8.52}, "axial_b_MHz": {"HSE06": -0.15, "DD-PBE0": -0.15, "r²SCAN": -0.15, "PBEsol": -0.17}, "principal_values_in_HSE06_MHz": [8.41, 8.31, 7.91], "axis_of_b_in_HSE06": "0.04 -0.29 0.95"}, {"nucleus": "¹³⁹La", "count": 2, "place_Å": "-3.92 1.25 -3.54", "from_the_nearest_atom_with_the_most_spin_Å": 5.37, "neighbours": "7 O at 2.36 to 2.78 Å", "spin_on_each_atom": {"HSE06": 0.021, "DD-PBE0": 0.021, "r²SCAN": 0.021, "PBEsol": 0.026}, "spin_in_its_sphere_in_HSE06": {"p": 0.001, "d": 0.008, "f": 0.003}, "isotropic_a_MHz": {"HSE06": -7.44, "DD-PBE0": -7.42, "r²SCAN": -8.85, "PBEsol": -5.1}, "axial_b_MHz": {"HSE06": 0.62, "DD-PBE0": 0.67, "r²SCAN": 0.66, "PBEsol": 0.87}, "principal_values_in_HSE06_MHz": [-8.18, -7.94, -6.19], "axis_of_b_in_HSE06": "0.85 0.33 0.41"}, {"nucleus": "¹⁷O", "count": 2, "place_Å": "1.97 0.06 -2.93", "from_the_nearest_atom_with_the_most_spin_Å": 4.54, "neighbours": "4 La at 2.32 to 2.41 Å", "spin_on_each_atom": {"HSE06": 0.042, "DD-PBE0": 0.043, "r²SCAN": 0.035, "PBEsol": 0.045}, "spin_in_its_sphere_in_HSE06": {"p": 0.011}, "isotropic_a_MHz": {"HSE06": -0.66, "DD-PBE0": -0.62, "r²SCAN": -1.19, "PBEsol": -0.08}, "core's_part_of_a_in_HSE06_MHz": 0.99, "axial_b_MHz": {"HSE06": -1.92, "DD-PBE0": -1.93, "r²SCAN": -2.03, "PBEsol": -1.49}, "principal_values_in_HSE06_MHz": [-4.5, 1.82, 0.7], "axis_of_b_in_HSE06": "-0.13 0.94 0.33", "quadrupole_coupling_eQVzz/h_MHz": {"HSE06": 0.9, "DD-PBE0": 0.9, "r²SCAN": 0.84, "PBEsol": 0.83}, "η_in_HSE06": 0.57}], "agreement_between_methods": {"about": "Each is against HSE06. The overlap is 1 − Σ|s − s′|/Σ(|s| + |s′|) over all atoms, and is 1 where their spins are the same. The counts and the mean are over the shells above that have a principal value of 5 MHz or more in HSE06, and the mean is of the changes' sizes, in the principal value whose axis lies nearest to that of HSE06's largest. DD-PBE0 has nearly HSE06's share of exact exchange in this host, so their agreement is little test.", "DD-PBE0": {"overlap_of_the_atoms'_spins": 1.0, "shells_with_the_same_sign_of_a": "7 of 7", "same_strongest_shell": true, "mean_change_in_the_largest_principal_value_percent": 2}, "r²SCAN": {"overlap_of_the_atoms'_spins": 0.96, "shells_with_the_same_sign_of_a": "7 of 7", "same_strongest_shell": true, "mean_change_in_the_largest_principal_value_percent": 19}, "PBEsol": {"overlap_of_the_atoms'_spins": 0.91, "shells_with_the_same_sign_of_a": "6 of 7", "same_strongest_shell": true, "mean_change_in_the_largest_principal_value_percent": 60}}, "host_crystal": {"space_group": "P-3m1", "primitive_cell_Å": ["3.9352 0.0000 0.0000", "-1.9676 3.4080 0.0000", "0.0000 0.0000 6.1270"], "supercell_matrix": [[2, 4, 0], [2, -2, 0], [-1, -2, -2]], "nearest_image_Å": 13.6}, "run_times": ["a rough start in PBEsol or PBEsol+U, an HSE06 relaxation, and the couplings in HSE06 and then in the three other methods, in VASP (119 atoms): 10,140 s on 16 vCPUs (AMD EPYC).", "a rough start in PBEsol or PBEsol+U and an HSE06 relaxation of the other state, in VASP (119 atoms): 6,100 s on 16 vCPUs (AMD EPYC)."]}